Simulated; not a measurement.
{"formula": "FeCmTeO6", "space_group": "P-31c", "property": "relaxed structure and formation energy", "method": {"name": "r²SCAN+U (U = 2.5 eV on Fe)", "program": "dft", "known_error": "On oxides and halides with a U in our tests, it missed measured formation enthalpies by 0.03 eV per atom and volumes by 1% on average."}, "notes": ["DFT took every step of the relaxation. No distortion of lower symmetry was looked for, except any that an order of spins or orbitals brings, so the crystal may be unstable against one.", "The values with spin–orbit coupling rest on a further run, with no atom moved and the spins started along c. All the others leave it out. With Pa to Cm we haven't tested the coupling's effect on the formation energy against measurement, and it can differ much between functionals and between programs.", "The hull is built from a list of measured and predicted phases of these elements, in the same method. Most of those were relaxed by a learned potential and then loosely by DFT, which in a few left the potential's cell as it was.", "The energies of the metals with a U, and of O₂, F₂ and Cl₂, each have a shift that is fitted to measured formation enthalpies.", "The density takes Cm's mass number as 247.", "Our list of phases has no other structure of this formula, so none was compared.", "Nearly all the compounds of Cm from which the hull is built are copies of like elements' compounds, so a missing competing phase is likelier than usual.", "Curium has no stable isotope, so this crystal is radioactive.", "In our tests on oxides, the gap in r²SCAN with a U missed measured ones by 0.5 eV on average, and was about as often too wide as too narrow.", "With spin–orbit coupling a gap in r²SCAN+U is usually too narrow, so it needn't be nearer the real one than the gap without.", "r²SCAN+U can choose the wrong magnetic order, or give one to a crystal that really has none."], "values": {"formation_energy_eV_per_atom": -2.114, "energy_above_hull_meV_per_atom": 0, "band_gap_eV": 2.36, "gap_is_direct": false, "least_direct_gap_eV": 2.39, "density_g_per_cm3": 7.43, "volume_Å3_per_atom": 13.07, "magnetic_order": "ferrimagnetic", "kind_of_order_is_decided_in_this_method": true, "net_moment_μB_per_formula_unit": 2.0, "formation_energy_with_spin_orbit_eV_per_atom": -2.096, "band_gap_with_spin_orbit_eV": 1.97, "dimensions_of_bonding": 3, "is_polar": false, "nearest_neighbours_Å": {"Te–O": 1.93, "Fe–O": 2.03, "Cm–O": 2.38}, "neighbours": {"Fe": "6 O at 2.03 Å [FeO₆ octahedron, angles 79 to 94°]", "Cm": "6 O at 2.38 Å [CmO₆ octahedron]", "Te": "6 O at 1.93 Å [TeO₆ octahedron, angles 84 to 94°]", "O": "1 Te at 1.93 Å, 1 Fe at 2.03 Å (Te–O–Fe 99°) and 1 Cm at 2.38 Å"}, "shortest_distances_of_other_pairs_Å": {"Fe–Cm": 3.91}, "lowest_mixture_of_other_formulas": [{"formula": "Cm2TeO6", "space_group": "P2_12_12_1", "share_of_atoms": 0.5, "formation_energy_eV_per_atom": -2.7, "structure_is_by_analogy": true}, {"formula": "Fe2TeO6", "space_group": "P4_2/mnm", "share_of_atoms": 0.5, "formation_energy_eV_per_atom": -1.507, "structure_is_from": "the Materials Project"}], "energy_above_that_mixture_meV_per_atom": -10}, "structure": {"cell": {"a": 5.2, "c": 10.047}, "sites": [["Fe", "2c", "1/3", "2/3", 0.25], ["Cm", "2b", 0, 0, 0], ["Te", "2d", "2/3", "1/3", 0.25], ["O", "12i", 0.0144, 0.3741, 0.6422]], "relaxed_in": "r²SCAN+U (U = 2.5 eV on Fe)", "before_relaxation": {"source": "a guess, made by putting other elements into another crystal's structure, with its cell estimated from like compounds, by learned potentials and a fit to DFT's volumes", "space_group": "P-31c", "cell": {"a": 5.101, "c": 10.143}, "sites": [["Fe", "2c", "1/3", "2/3", 0.25], ["Cm", "2b", 0, 0, 0], ["Te", "2d", "2/3", "1/3", 0.25], ["O", "12i", 0.013, 0.3713, 0.6413]]}}, "notes_on_the_results": {"notes": ["Through its 6 O, Fe shares edges with 3 Te, and corners with 6 Cm. Through its 6 O, Cm shares corners with 6 Fe and 6 Te. Through its 6 O, Te shares edges with 3 Fe, and corners with 6 Cm.", "The formation energy is relative to Fe's fitted energy, antiferromagnetic distorted double hcp Cm, trigonal Te and O₂'s fitted energy.", "The relaxed crystal is itself among the listed phases, one built by analogy with a form of LaFeTeO₆.", "Occupations of the d shells' natural orbitals, out of 1 for each spin, with U = 2.5 eV on Fe: Fe, majority 1.00 × 3, 0.99 × 2 and minority 0.26 × 2, 0.09 × 2, 0.07.", "The band gap is indirect, from M to Γ. Both edges of the gap belong to the majority spin. The least direct gap within one spin lies at Γ."]}, "run_times": {"relaxation_and_ground_state": ["r²SCAN+U single point, 7 runs (18 atoms, spin-polarised): from 18 s (32 k-points, light settings) to 43 s (48 k-points) on 4 vCPUs (Intel Xeon), summing to 3.0 min.", "r²SCAN+U single point, 5 runs (spin-polarised): from 19 s (36 atoms, 16 k-points, light settings) to 32 s (18 atoms, 196 k-points) on 16 vCPUs (Intel Xeon), summing to 2.0 min.", "r²SCAN+U relaxation, 3 runs (18 atoms, 48 k-points, spin-polarised): from 30 s (4 steps) to 47 s (5 steps) on 16 vCPUs (Intel Xeon), summing to 2.1 min.", "r²SCAN+U search for the lowest filling of the orbitals (18 atoms, 12 k-points, spin-polarised, light settings): 32 s on 4 vCPUs (Intel Xeon).", "r²SCAN+U single point with band energies, 2 runs (18 atoms, 196 k-points, spin-polarised): 30 s (bands at 36 k-points) and 30 s (bands at 9 k-points) on 16 vCPUs (Intel Xeon).", "r²SCAN+U single point with band energies (18 atoms, 32 k-points, bands at 10 k-points, spin-polarised): 40 s on 4 vCPUs (Intel Xeon).", "r²SCAN+U+SOC single point with band energies, 2 runs (18 atoms, 32 k-points): 71 s (bands at 10 k-points) and 9.0 min (with a search for the band edges over many further k-points) on 16 vCPUs (Intel Xeon).", "Together these used 4.4 vCPU-hours."]}}